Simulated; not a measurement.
{"formula": "RbTlMgF6", "space_group": "Imma", "property": "refractive index and optical absorption", "method": {"name": "r²SCAN by independent particles, moved to HSE06's gap, without excitons, local fields, phonons or spin–orbit coupling", "program": "dft", "known_error": "In our tests on 54 crystals with direct gaps over 1.2 eV, it missed the refractive index measured below the gap by 3% on average, while Abbe numbers were about a quarter too high, and absorption near the edge was often only half the measured."}, "notes": ["If p, d or f levels of Tl form a band edge, spin–orbit coupling mixes them, which can brighten a weak or forbidden transition, though not one that parity forbids, and can shrink the spread between polarisations.", "The onsets rest on HSE06's gap, which is too narrow in such halides, and leave out excitons, which lower a real edge and so take back part of that error. In our tests on five, that gap lay from 1.5 eV under the measured edge of absorption to 0.3 above it.", "The remaining notes are on the crystal's structure and ground state.", "The gap of a halide in r²SCAN is typically 25 to 35% too narrow, by our tests."], "structure": {"cell": {"a": 7.441, "b": 7.877, "c": 10.57}, "sites": [["Rb", "4e", 0, 0.25, 0.5606], ["Tl", "4a", 0, 0, 0], ["Mg", "4c", 0.25, 0.25, 0.25], ["F", "4e", 0, 0.25, 0.284], ["F", "4e", 0, 0.25, 0.9031], ["F", "16j", 0.2249, 0.0716, 0.1161]], "relaxed_in": "r²SCAN", "starting_structure": "a calculated one from the Alexandria database"}, "values": {"refractive_index_at_long_wavelengths": 1.46, "electronic_permittivity": 2.13, "refractive_index_at_589_nm": 1.47, "refractive_index_at_589_nm_by_polarisation": {"along a": 1.5, "along b": 1.46, "along c": 1.46}, "birefringence_at_long_wavelengths": 0.039, "birefringence_at_589_nm": 0.042, "abbe_number": 50, "onset_of_direct_absorption_at_1_per_μm_eV": 5.4, "onset_above_band_gap_eV": 0.38, "onset_of_direct_absorption_at_10_per_μm_eV": 6.13, "direct_absorption_at_589_nm_per_μm": 0, "efficiency_of_an_ideal_solar_cell_0.5_μm_thick_by_direct_absorption_percent": 0.0}, "ground_state": {"method": "r²SCAN", "program": "dft", "energy_above_hull_meV_per_atom": 28, "magnetic_order": "none"}, "notes_on_the_results": {"notes": ["Every transition is moved up by 1.34 eV, which makes the least direct gap 5.18 eV, as in HSE06. The band gap in HSE06 is 5.03 eV, and without phonons nothing is absorbed between the two.", "The transition across r²SCAN's least direct gap, at Γ, is forbidden or nearly so: its Kane energy 2|p|²/m is under 0.01 eV. The first transition at that point whose mean Kane energy is 1 eV or more lies 0.78 eV higher.", "Some polarisation reaches 1 per μm at 5.32 eV, and at 5.57 eV all of them do, a spread of 0.24 eV. By axis, it is first reached at 5.57 eV along a, 5.32 eV along b and 5.43 eV along c.", "Up to 12 eV, the mean ε₂, smoothed by 0.1 eV, has peaks of 1.2 at 6.9 eV and 1.2 at 8.3 eV."]}, "run_times": {"this_property": ["HSE06 single point with band energies (18 atoms, 16 k-points, bands at 3 k-points): 18 s on 16 vCPUs (Intel Xeon).", "r²SCAN single point with independent-particle optics (18 atoms, 72 k-points, 36-point k-mesh for the optics, 137 bands, k·p interpolation between the k-points): 40 s on 4 vCPUs (Intel Xeon).", "r²SCAN single point with independent-particle optics (18 atoms, 72 k-points, 1 k-point for the optics, 35 empty bands): 22 s on 4 vCPUs (Intel Xeon).", "Together these used 8.9 vCPU-minutes."]}}